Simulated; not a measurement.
{"formula": "BaSnO3", "space_group": "Pm-3m", "property": "point defect", "of": {"defect": "Al on Sn's site"}, "method": {"name": "HSE06 supercell at one k-point, with the atoms relaxed from where r²SCAN left them after a search in PBEsol, and corrected for its size, with r²SCAN's changes of energy in a larger supercell of 130 atoms", "program": "VASP 6.6.1, with our DFT code for the band gap and the permittivities, and pydefect 0.10.1 for the correction", "known_error": "Only two deep acceptors' levels were checked, which were 0.06 and 0.13 eV deeper than measured; those tests had no larger supercell and no relaxation in the hybrid."}, "notes": ["This Al has no valence electron left to give once the defect's charge is −1, so at +1 the further holes are on the host's atoms, some of which may have formed a new bond. Only the nearest neighbours are listed, so longer bonds may be left out.", "The remaining notes are on the crystal's structure and ground state.", "The gap of an oxide of Zn, Cd, In or tetravalent Sn in r²SCAN is often half the real one."], "caution": "Some of these results are doubtful; see the notes after them.", "values": {"host_band_gap_eV": 2.51, "stable_charges": null, "transition_levels": [{"charges": "+2/+1", "above_valence_band_eV": null, "below_conduction_band_eV": null}, {"charges": "+1/-1", "above_valence_band_eV": null, "below_conduction_band_eV": null}]}, "structure": {"cell": {"a": 4.131}, "sites": [["Ba", "1a", 0, 0, 0], ["Sn", "1b", 0.5, 0.5, 0.5], ["O", "3c", 0, 0.5, 0.5]], "relaxed_in": "r²SCAN", "starting_structure": "a measured one from the Crystallography Open Database"}, "ground_state": {"method": "r²SCAN", "program": "our DFT code", "energy_above_hull_meV_per_atom": 0, "magnetic_order": "none"}, "notes_on_the_results": {"notes": ["Charges from +3 to −1 were calculated, in a supercell of 60 atoms whose images lie 10.1 Å apart. There, at one mean-value k-point, away from Γ, VASP relaxed 14 defect structures with PBEsol, and then, with r²SCAN, the best at each charge that the defect held. A relaxation stops, often at its first step in the second functional, once it is predicted to gain under 4 meV more in the first or 8 meV in the second, and that gain is counted. One that runs out of steps may have up to 50 meV left. The size correction (after Kumagai and Oba) uses a static permittivity of 18.3.", "VASP then relaxed the perfect cell and six of the defect's structures in HSE06, on the same lattice. The perfect cell's atoms hardly moved. The valence-band top is the perfect cell's highest level, moved by r²SCAN's step from its k-point to the true top, and the gap of 2.5 eV is HSE06's by our DFT code. These values leave out spin–orbit coupling, which hardly changes the ground state's gap.", "The study in r²SCAN has these doubts. The closed shell at a charge of +1 came out unstable beside a stable open one, from whose structure it wasn't started. So a lower form or spin of it may have been missed, and its energy and levels aren't settled. The hybrid started only from its structures, so a level beside a charge of +1 isn't settled here either.", "With r²SCAN, VASP also relaxed the states that are stable or nearly so in a larger supercell, of 130 atoms whose images lie 13.1 Å apart, and corrected them likewise. That changed their energies by −0.04 eV at +2, −0.01 eV at +1, −0.03 eV at 0 and −0.03 eV at −1. HSE06 wasn't run in that cell, and its energies at those charges are given the same changes.", "As the Fermi level rises through the gap, the defect's charge seems to go from +2 to +1, then −1. (+2/+1) isn't settled, and came out 0.64 eV above the valence-band top and 1.87 eV below the conduction-band bottom. (+1/−1) isn't settled, and came out 0.83 eV above the valence-band top and 1.68 eV below the conduction-band bottom. It takes more than one electron at once (negative U), and there the charge 0 lies 0.15 eV higher.", "Counting from the valence-band top, the study from r²SCAN's energies, in the same gap, has (+2/0) at 0.57 eV; (0/−1) at 1.03 eV. Not all of that study's levels are settled.", "At a charge of −1, it has 6 O at 2.01 Å, where Sn had 6 O at 2.07 Å. At a charge of +1, it has 6 O at 1.82 to 2.09 Å, where Sn had 6 O at 2.07 Å, and lies 0.3 Å off the site, and 2 O atoms have moved 0.7 Å towards the defect's site. At a charge of +2, with one unpaired electron and 78% of the atoms' spin on one O, it has 5 O at 1.79 to 1.93 Å, where Sn had 6 O at 2.07 Å (of which 1 O is now 2.35 Å away), and lies 0.5 Å off the site, and 2 O atoms have moved 0.7 to 0.8 Å towards the defect's site.", "The defect's own relaxation in HSE06 gained 0.15 eV at +3, 0.37 eV at +2, 0.04 eV at +1, 0.01 eV at 0 and 0.01 eV at −1.", "The following capture's numbers are only for information, and aren't settled, since one of its two states isn't counted as stable. At a charge of 0 the defect can capture an electron from the conduction-band bottom, which frees 1.83 eV. The atoms then move, by 2.7 amu^½ Å in mass-weighted distance, and give 1.17 eV to phonons, so the emission peaks at 0.66 eV. Of that relaxation, 0.39 eV is the correction for the cell's size, mostly for the ions' polarisation beyond it. The motion and its forces are only those within the cell. By the forces that set off that motion, the phonons' mean energy is 52 meV, and so the Huang–Rhys factor is 23. That makes the band 0.58 eV wide at half its height in the cold, and 0.66 eV at 300 K. The two states' parabolas cross 0.09 eV up, which is the classical barrier to capture without light. Any error in HSE06's gap passes into these energies. This capture is at the level (0/−1), 0.69 eV above the valence-band top and 1.83 eV below the conduction-band bottom. That isn't among the levels above, since the state at a charge of 0 misses being stable by 0.15 eV where it comes nearest. In that state, with one unpaired electron and 70% of the atoms' spin on one O, it has 6 O at 1.90 to 2.04 Å, where Sn had 6 O at 2.07 Å.", "HSE06 often makes so wide a gap too narrow, by a few tenths of an eV or, in the widest, by over 2 eV, so levels may lie further from one edge or both than is given, and one just inside the true gap may be missed."]}, "run_times": {"this_property": ["Our DFT code, r²SCAN single point (5 atoms, 128 k-points): 4 s on 4 vCPUs (AMD EPYC).", "Our DFT code, HSE06 single point (5 atoms, 128 k-points): 8 s on 16 vCPUs (AMD EPYC).", "Our DFT code, r²SCAN single point with band energies (5 atoms, 256 k-points, bands at 4 k-points): 4 s on 4 vCPUs (AMD EPYC).", "Our DFT code, r²SCAN DFPT Γ-point phonons, permittivity and Born charges with their ground state (5 atoms, 256 k-points, further k-points of its own for the field's response): 19 s on 4 vCPUs (AMD EPYC).", "pydefect, finite-size charge corrections, 31 runs: 2 to 3 s each on 4 vCPUs, summing to 82 s.", "Its runs, timed or not, include those on the perfect crystal, and the semilocal search for the defect's structures."]}}